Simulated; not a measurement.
{"formula": "K4Pb3O8", "space_group": "R-3m", "property": "relaxed structure and formation energy", "method": {"name": "r²SCAN", "program": "dft", "known_error": "On oxides and halides in our tests, it missed measured formation enthalpies by 0.07 eV per atom and volumes by 1% on average. Its competing phases and elements may have used any of our builds. Put on one zero, their energies agreed within 0.13 meV per atom in nine of ten, but about one magnetic run in fifty ended in another state."}, "notes": ["A learned potential took the relaxation's first steps, and DFT finished it. No distortion of lower symmetry was looked for, except any that an order of spins or orbitals brings, so the crystal may be unstable against one.", "The values with spin–orbit coupling rest on a further run, with no atom moved. All the others leave it out. In our tests on four compounds of Pb, formation energies lay 0.12 eV per atom below measured enthalpies on average without the coupling, and 0.03 below with it.", "The hull is built from a list of measured and predicted phases of these elements, in the same method. Most of those were relaxed by a learned potential and then loosely by DFT, which in a few left the potential's cell as it was.", "Without spin–orbit coupling, which lowers free atoms of Tl, Pb, Bi and Po, the cohesive energy is too high.", "A label such as K1 counts that element's sites, in the structure's order.", "The formation energy is relative to bcc K, fcc Pb and O₂ molecules.", "Our list of phases has no other structure of this formula, so none was compared."], "values": {"formation_energy_eV_per_atom": -1.262, "energy_above_hull_meV_per_atom": 77, "cohesive_energy_eV_per_atom": 3.57, "band_gap_eV": 1.07, "gap_is_direct": false, "least_direct_gap_eV": 1.21, "density_g_per_cm3": 5.64, "volume_Å3_per_atom": 17.79, "magnetic_order": "none", "formation_energy_with_spin_orbit_eV_per_atom": -1.213, "band_gap_with_spin_orbit_eV": 1.09, "least_direct_gap_with_spin_orbit_eV": 1.22, "dimensions_of_bonding": 3, "is_polar": false, "nearest_neighbours_Å": {"Pb–O": 2.21, "K–O": 2.5}, "neighbours": {"K1": "6 O at 2.74 Å", "K2": "6 O at 2.50 Å [KO₆ octahedron, angles 80 to 100°]", "K3": "4 O (1 at 2.54 and 3 at 2.78 Å) [KO₄, with angles of 87 and 127°]", "Pb": "6 O (4 at 2.21 and 2 at 2.30 Å) [PbO₆ octahedron, angles 81 to 99°]", "O1": "3 Pb at 2.30 Å and 1 K at 2.54 Å", "O2": "2 Pb at 2.21 Å (101° apart) and 3 K (1 at 2.50, 1 at 2.74 and 1 at 2.78 Å)"}, "shortest_distances_of_other_pairs_Å": {"K–K": 2.87, "K–Pb": 3.42, "Pb–Pb": 3.42}, "lowest_mixture_of_other_formulas": [{"formula": "K2PbO3", "space_group": "P6_3/mcm", "share_of_atoms": 0.6, "formation_energy_eV_per_atom": -1.402, "structure_is_from": "the Materials Project"}, {"formula": "K2Pb3O7", "space_group": "Pnma", "share_of_atoms": 0.4, "formation_energy_eV_per_atom": -1.245, "structure_is_by_analogy": true}], "energy_above_that_mixture_meV_per_atom": 77}, "structure": {"cell": {"a": 6.838, "c": 19.762}, "sites": [["K", "3a", 0, 0, 0], ["K", "3b", 0, 0, 0.5], ["K", "6c", 0, 0, 0.3549], ["Pb", "9d", 0.5, 0, 0.5], ["O", "6c", 0, 0, 0.2262], ["O", "18h", 0.1468, 0.8532, 0.107]], "relaxed_in": "r²SCAN", "before_relaxation": {"source": "a calculated one from the Alexandria database", "space_group": "R-3m", "cell": {"a": 6.945, "c": 20.014}, "sites": [["K", "3a", 0, 0, 0], ["K", "3b", 0, 0, 0.5], ["K", "6c", 0, 0, 0.3544], ["Pb", "9d", 0.5, 0, 0.5], ["O", "6c", 0, 0, 0.2265], ["O", "18h", 0.1473, 0.8527, 0.1067]]}}, "notes_on_the_results": {"notes": ["Through its 6 O, Pb shares edges with 4 Pb. That count leaves out K.", "The relaxed crystal is itself among the listed phases, one from Alexandria.", "No moments survive from a start with parallel spins.", "The band gap is indirect, from a point near k = (0.22, 0.39, 1) to Γ. The least direct gap lies at Γ. Here k is in the reciprocal axes of the conventional cell.", "At its size, the gap in r²SCAN is typically 20 to 40% too narrow, by our tests, and can be under half the real one."]}, "run_times": {"relaxation_and_ground_state": ["The learned potential PET-MAD, first guess at the structure, which DFT may not use (15 atoms): 22 s on 4 vCPUs (Intel Xeon).", "r²SCAN single point, 3 runs (15 atoms): from 4 s (25 k-points) to 16 s (196 k-points) on 4 vCPUs, summing to 28 s.", "r²SCAN relaxation (15 atoms, 50 k-points, 4 steps): 11 s on 4 vCPUs (Intel Xeon 6975P-C).", "r²SCAN single point with band energies, 3 runs (15 atoms, 50 k-points): from 7 s (bands at 17 k-points) to 28 s (bands at 33 k-points) on 4 vCPUs, summing to 45 s.", "r²SCAN+SOC single point with band energies (15 atoms, 25 k-points, bands at 10 k-points): 10 s on 4 vCPUs (Intel Xeon 6975P-C).", "Together these used 7.7 vCPU-minutes."]}}